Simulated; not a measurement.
{"formula": "ZrMnSi2", "space_group": "Immm", "property": "vacancy", "of": {"defect": "Zr vacancy", "site": ["Zr", "4i", 0, 0, 0.1408], "charge": 0}, "method": {"name": "r²SCAN supercell, relaxed in a fixed cell", "program": "dft", "known_error": "In 25 pure metals the vacancy's energy was 0.3 eV from the measured one on average and up to 1.1 eV off; no alloy or metallic compound was checked, and of magnetic compounds only two oxides, whose O vacancies were 0.3 and 0.9 eV too high."}, "notes": ["It is in an antiferromagnetic supercell of 96 atoms that repeats every 9.4 Å.", "In the compound the chemical potential of Zr is at most its element's, and wherever it is lower, the vacancy costs less by as much.", "An element's sites are numbered in the order in which the structure lists them.", "The remaining notes are on the crystal's structure and ground state.", "r²SCAN can give a metal moments that are too large, or that the real one lacks, and can choose the wrong order."], "structure": {"cell": {"a": 5.163, "b": 7.913, "c": 17.412}, "sites": [["Zr", "4i", 0, 0, 0.1408], ["Zr", "8l", 0, 0.2571, 0.4055], ["Mn", "4g", 0, 0.2518, 0], ["Mn", "8k", 0.25, 0.25, 0.25], ["Si", "4e", 0.2593, 0, 0], ["Si", "4f", 0.2601, 0.5, 0], ["Si", "4i", 0, 0, 0.2977], ["Si", "4j", 0.5, 0, 0.2117], ["Si", "8l", 0, 0.3518, 0.1384]], "relaxed_in": "r²SCAN", "starting_structure": "a measured one from the Crystallography Open Database"}, "values": {"formation_energy_with_its_atom_put_in_its_element_eV": 4.01, "the_same_with_no_atom_moved_eV": 4.29, "element_as": "ω-Zr (space group P6/mmm, lower in r²SCAN than its usual form)", "change_of_net_moment_muB": 0.0}, "ground_state": {"method": "r²SCAN", "program": "dft", "energy_above_hull_meV_per_atom": 8, "magnetic_order": "antiferromagnetic"}, "notes_on_the_results": {"notes": ["Of the sites that DFT relaxed, the cheapest is Zr1.", "Relaxing moves the nearest atoms: 7 Si by 0.06 to 0.37 Å inwards; 6 Mn by 0.01 Å outwards.", "A learned potential (PET-OMat) gave DFT its first guesses, and found no other low minimum by pushing the atoms around this vacancy. From the undistorted crystal, DFT reached the same energy. Also relaxed: Zr2, 0.03 eV higher (its largest move is Si's 0.15 Å)."]}, "run_times": {"this_property": ["The learned potential PET-OMat, relaxations of a supercell with a vacancy (95 atoms, 2 defect positions): 30 s on 16 vCPUs (Intel Xeon).", "r²SCAN relaxation in a fixed cell, 4 runs (16 k-points, spin-polarised): from 2.2 min (96 atoms, 4 steps) to 2.7 min (95 atoms, 5 steps) on 16 vCPUs (AMD EPYC), summing to 10 min.", "r²SCAN single point (48 atoms, 216 k-points, spin-polarised): 6 s on one H100 GPU.", "r²SCAN single point (48 atoms, 32 k-points, spin-polarised): 71 s on 4 vCPUs (Intel Xeon 6975P-C).", "r²SCAN single point, 4 runs (95 atoms, spin-polarised): from 94 s (16 k-points) to 7.3 min (108 k-points) on 16 vCPUs (AMD EPYC), summing to 18 min.", "Together these used 7.7 vCPU-hours and 6 s of an H100.", "Its runs, timed or not, include those on the perfect crystal, but not any shared ones behind its element's energy."]}}